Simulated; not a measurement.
{"formula": "CsGeB3O7", "space_group": "Pna2_1", "property": "relaxed structure and ground state", "method": {"name": "RPBE", "program": "dft", "in_general": "The crystal is relaxed with density functional theory in a plane-wave PAW code, using RPBE, a GGA functional, with spin. DFT starts from a learned potential's guess (PET-MAD or PET-OMat) where that lies near the starting structure, and from the starting structure too where the guess goes far. A few collinear magnetic orders are tried wherever a moment survives, and the relaxation keeps the starting symmetry unless such an order lowers it. All this is at 0 K, for perfectly ordered crystals, without zero-point energy, spin–orbit coupling, a Hubbard U or long-range dispersion forces."}, "structure": {"cell": {"a": 9.841, "b": 10.764, "c": 7.159}, "sites": [["Cs", "4a", 0.0027, 0.1859, 0], ["Ge", "4a", 0.2186, 0.3833, 0.4874], ["B", "4a", 0.0624, 0.7032, 0.9578], ["B", "4a", 0.1659, 0.5549, 0.189], ["B", "4a", 0.1792, 0.5047, 0.8591], ["O", "4a", 0.0986, 0.6624, 0.1499], ["O", "4a", 0.1102, 0.6099, 0.8144], ["O", "4a", 0.1214, 0.8274, 0.9158], ["O", "4a", 0.087, 0.2774, 0.4391], ["O", "4a", 0.1982, 0.5322, 0.3749], ["O", "4a", 0.2056, 0.4722, 0.0478], ["O", "4a", 0.232, 0.4194, 0.7332]], "relaxed_in": "RPBE", "starting_structure": "a measured one from the Crystallography Open Database", "before_relaxation": {"space_group": "Pna2_1", "cell": {"a": 9.542, "b": 9.823, "c": 7.009}, "sites": [["Cs", "4a", 0.0035, 0.173, 0], ["Ge", "4a", 0.2301, 0.3904, 0.4883], ["B", "4a", 0.0394, 0.7178, 0.9548], ["B", "4a", 0.1524, 0.5646, 0.1914], ["B", "4a", 0.1749, 0.5109, 0.8611], ["O", "4a", 0.0742, 0.6744, 0.1482], ["O", "4a", 0.0919, 0.6163, 0.8131], ["O", "4a", 0.1014, 0.8522, 0.9145], ["O", "4a", 0.1125, 0.2635, 0.432], ["O", "4a", 0.1875, 0.5469, 0.3796], ["O", "4a", 0.2008, 0.4781, 0.0514], ["O", "4a", 0.2386, 0.4247, 0.7342]]}}, "values": {"volume_Å3_per_atom": 15.8, "density_g_per_cm3": 3.07, "formation_energy_eV_per_atom": -2.112, "band_gap_eV": 4.46, "least_direct_gap_eV": 4.46, "magnetic_order": "none"}, "measured": ["Measured at an unlisted temperature: a = 9.542 Å, b = 9.823 Å and c = 7.009 Å (Kong et al., Inorganic Chemistry, 2008; COD 4306484). The relaxed volume is 15.4% larger. In the measured cell, the relaxed fractional coordinates put the farthest atom 0.31 Å from its measured place."], "notes_on_the_results": {"notes": ["Relaxed CsGeB₃O₇: space group Pna2_1, 48 atoms in the primitive cell, 15.80 Å³ per atom, 3.07 g/cm³", "Neighbours: Cs has 10 O at 3.15 to 3.88 Å [1 more O at 4.08 Å]. Ge has 4 O (2 at 1.76, 1 at 1.80 and 1 at 1.81 Å) [GeO₄ tetrahedron, angles 105 to 114°]. B1 has 4 O (3 at 1.49 and 1 at 1.51 Å). B2 and B3 have 3 O at 1.36 to 1.42 Å. O1 and O2 have 2 B at 1.36 to 1.51 Å (123 to 124° apart) and 1 Cs at 3.15 to 3.34 Å. O3 and O4 have 1 B at 1.49 Å, 1 Ge at 1.76 Å (B–O–Ge 127 to 128°) and 1 Cs at 3.22 to 3.40 Å. O5 and O7 have 1 B at 1.39 Å, 1 Ge at 1.80 to 1.81 Å (B–O–Ge 128 to 138°) and 2 Cs at 3.47 to 3.88 Å. O6 has 2 B at 1.40 and 1.42 Å (119° apart) and 2 Cs at 3.40 and 3.69 Å. The shortest Cs–B distance is 3.55 Å.", "Formation energy: −2.112 eV per atom, from bcc Cs (space group Im-3m), Ge (space group Fd-3m), α-rhombohedral B (space group R-3m) and O₂ molecules.", "Magnetism: no moments survive from a start with parallel spins.", "Band gap (RPBE): 4.46 eV, direct, at Γ."]}, "run_times": {"this_calculation": ["The learned potential PET-MAD, first guess at the structure, which DFT may not use (48 atoms): 22 s on 4 vCPUs (AMD EPYC).", "RPBE single point (48 atoms, 16 k-points, spin-polarised): 3.0 min on 4 vCPUs (Intel Xeon).", "RPBE single point (48 atoms, 54 k-points): 68 s on 16 vCPUs (Intel Xeon).", "RPBE relaxation, 2 runs (48 atoms, 16 k-points): 25 s (9 steps) and 31 s (2 steps) on 16 vCPUs.", "RPBE single point with band energies (48 atoms, 16 k-points, bands at 47 k-points): 79 s on 16 vCPUs (Intel Xeon).", "RPBE single point with band energies (48 atoms, 16 k-points, bands at 4 k-points): 1.7 min on 4 vCPUs (Intel Xeon).", "Together these used 74 vCPU-minutes."]}}